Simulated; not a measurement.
{"formula": "CoRhIO6", "space_group": "P-31c", "property": "Bader charges", "method": {"name": "r²SCAN, with Bader's analysis of the density", "program": "our DFT code", "known_error": "In our tests on over 100 crystals, our DFT code's and VASP's mean charges of an element differed by 0.01 e in the median, and by about 0.3 e at most, in perchlorates, where our DFT code's match a calculation with all the electrons."}, "notes": ["A Bader charge is not an oxidation state: in a salt it's usually smaller, and in an alloy it also counts how the atoms share the space.", "Our own script averages the atoms' charges, and gives any maximum of the density on a bond between two like atoms of a non-metal or metalloid to those atoms.", "The values leave out spin–orbit coupling.", "The remaining notes are on the crystal's structure and ground state.", "r²SCAN can choose the wrong magnetic order, or give one to a crystal that really has none."], "caution": "The crystal's structure or ground state is in some doubt; see the notes after the results.", "values": {"mean_charges_e": {"Co": 1.5, "Rh": 1.45, "I": 3.4, "O": -1.06}, "mean_basin_volumes_Å3": {"Co": 9.4, "Rh": 11.5, "I": 9.1, "O": 11.5}}, "structure": {"cell": {"a": 5.1, "c": 8.803}, "sites": [["Co", "2b", 0, 0, 0], ["Rh", "2c", "1/3", "2/3", 0.25], ["I", "2d", "2/3", "1/3", 0.25], ["O", "12i", 0.0137, 0.3548, 0.6308]], "relaxed_in": "r²SCAN", "starting_structure": "a calculated one from the Alexandria database"}, "ground_state": {"method": "r²SCAN", "program": "our DFT code", "energy_above_hull_meV_per_atom": 109, "magnetic_order": "antiferromagnetic"}, "notes_on_the_results": {"notes": ["The remaining notes are on the crystal's structure and ground state.", "Without a U, the gap in r²SCAN of a compound with moments on an open d shell can be several times too narrow."]}, "run_times": {"this_property": ["Our DFT code, r²SCAN single point with Bader charges (18 atoms, 320 k-points, spin-polarised): 43 s on 16 vCPUs (Intel Xeon)."]}}